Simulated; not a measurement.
{"formula": "MgTiSn(PO4)3", "space_group": "R3c", "property": "orbital make-up of the electronic states", "method": {"name": "r²SCAN+U (U = 1.4 eV on Ti), with Löwdin's projections of the states", "program": "our DFT code", "known_error": "In our tests on eleven compounds of Cr to Ni, VASP's U, which acts on other orbitals than our DFT code's, gave the d states 1 to 9 points more of the valence edge, in one made the lowest empty state another band's, and moved the d states' centre up by up to 0.4 eV and the anion's p down by up to 0.6 in the five where those were compared, while another choice of orbitals often changes a share by 10 to 60% of itself."}, "notes": ["Our DFT code projects the states on free atoms' orbitals, made orthogonal by Löwdin's method, and our own script averages over energy, so counts and shares are approximate.", "A shell's centre is the mean energy of the middle 80% of its filled states, over all its element's atoms, and its marks are the means around their 10% and 90% points. Its count includes its share of the bonds, so a formally empty shell has one too.", "Energies are from the valence-band top, and states are counted down to −12 eV, or −17 for Sn 5s. A shell may have gaps between its marks, so its centre is a mean and needn't be a level. Weight in a distant band can pull a mark far out, and the centre too.", "The U lowers the filled states of the shell that it acts on and raises the empty ones, so these figures depend on its size.", "The shares of the highest filled and the lowest empty state are means over any states that are degenerate with them. Those within 0.3 eV can differ, since a flatter band nearby can outweigh that state.", "The rest of the states lies in shells that aren't named, such as most elements' outer s, or in no orbital, as between the atoms. At the lowest empty state it is so large that the named shells are a poor description. Most metals' empty p shells aren't projected on, so their neighbours' counts and shares take in part of that weight.", "These states are calculated without spin–orbit coupling, which would split Sn 5p.", "The remaining notes are on the crystal's structure and ground state.", "r²SCAN+U can choose the wrong magnetic order, or give one to a crystal that really has none.", "A U can give moments to a compound with one d electron that really has none, as it does the metal SrVO₃, and VO₂, whose ions really pair."], "caution": "Some of these results are doubtful; see the notes after them.", "values": {"filled_shells": {"Ti 3d": {"electrons_per_atom": 2.1, "centre_eV": -3.48, "lower_mark_eV": -8.5, "upper_mark_eV": 0.0}, "Sn 5s": {"electrons_per_atom": 0.6, "centre_eV": -11.12, "lower_mark_eV": -12.6, "upper_mark_eV": -6.7}, "Sn 5p": {"electrons_per_atom": 0.9, "centre_eV": -8.47, "lower_mark_eV": -11.1, "upper_mark_eV": -5.3}, "P 3p": {"electrons_per_atom": 1.0, "centre_eV": -7.78, "lower_mark_eV": -9.2, "upper_mark_eV": -5.2}, "O 2p": {"electrons_per_atom": 5.0, "centre_eV": -5.49, "lower_mark_eV": -9.0, "upper_mark_eV": -3.3}}, "shares_within_0.3_eV_of_the_valence_band_top_percent": {"Ti 3d": 84, "O 2p": 12, "P 3p": 1, "the rest": 4}, "shares_within_0.3_eV_of_the_conduction_band_bottom_percent": {"Sn 5s": 45, "O 2p": 12, "P 3p": 6, "Ti 3d": 1, "Sn 5p": 1, "the rest": 36}, "shares_of_the_highest_filled_state_percent": {"Ti 3d": 84, "O 2p": 12, "P 3p": 1, "the rest": 3}, "shares_of_the_lowest_empty_state_percent": {"Sn 5s": 45, "O 2p": 9, "P 3p": 6, "the rest": 40}, "other_spins_edge_below_the_valence_band_top_eV": 2.68, "other_spins_edge_above_the_conduction_band_bottom_eV": 0.0, "top_and_bottom_have_opposite_spins": true}, "structure": {"cell": {"a": 8.684, "c": 20.731}, "sites": [["Mg", "6a", 0, 0, -0.0003], ["Ti", "6a", 0, 0, 0.1394], ["Sn", "6a", 0, 0, 0.3516], ["P", "18b", -0.0012, 0.2975, 0.2446], ["O", "18b", 0.013, 0.1789, 0.9208], ["O", "18b", 0.1304, 0.4647, 0.9732], ["O", "18b", 0.1409, 0.4605, 0.8517], ["O", "18b", 0.1637, 0.4832, 0.2374]], "relaxed_in": "r²SCAN+U (U = 1.4 eV on Ti)", "starting_structure": "a calculated one from the Materials Project"}, "ground_state": {"method": "r²SCAN+U", "program": "our DFT code", "energy_above_hull_meV_per_atom": 39, "magnetic_order": "ferromagnetic", "kind_of_order_is_decided_in_this_method": false}, "notes_on_the_results": {"notes": ["What a shell has below the lowest energy that is counted, as in the 2s bands of N, O and F, is left out, so its count can be short. That limit may run through a band here, so the marks and centres of Sn 5p may depend on it.", "The remaining notes are on the crystal's structure and ground state.", "The magnetic order is undecided, since the lowest states are too close to rank with confidence.", "The electrons with a U may settle in several states, and this is the lowest that a search found in this cell."]}, "run_times": {"this_property": ["Our DFT code, r²SCAN+U single point with density of states (36 atoms, 4×4×4 k-mesh, 8×8×8 k-mesh for the density of states, spin-polarised): 2.1 min on 16 vCPUs (AMD EPYC)."]}}